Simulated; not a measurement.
{"step": "SiFI* → SiI* + F*", "face": "NbSi₂(10-12)", "about": "Part of a network of reactions for the thermal atomic layer deposition of NbSi2 on itself. The slab was cut from the crystal at rev-vdW-DF2's lattice (a = 4.810, c = 6.607 Å), and is 7.6 Å thick, with its lowest 52% of atoms held and Si outermost. In rev-vdW-DF2 it had the lowest surface energy, by only 1 to 3%, of 24 endings of 6 low-index faces that aren't polar, each in its smallest cell, at chemical potentials midway between those of the film's equilibria with its two neighbouring solids. In rev-vdW-DF2's tests of this slab with Cl, CO and an adatom, a finer k-mesh than the energies' moved an energy of adsorption by up to 0.006 eV (0.5%), a wider cell (where the site was the same) by 0.01 eV (1.0%), and more held layers by 0.03 eV (2.5%), where the percentages are of those energies' mean size.", "method": "Plane-wave PAW DFT in our DFT code. rev-vdW-DF2 made the structures and vibrations, from starts that learned potentials proposed, and r²SCAN+rVV10, optB88-vdW and RPBE are single points on those structures. optB88-vdW is close kin to rev-vdW-DF2, so their agreement shows little, and RPBE has no dispersion, so it binds large fragments too weakly. A star marks what is adsorbed. Each fragment is alone in its cell on a clean face, where a film that grows is crowded and rough. Energies are electronic, with no zero-point energy unless they say so. The slab is Nb27Si60, with its lowest 45 atoms held, in a cell of 1.53 nm² by 25 Å, with a dipole correction. Its k-mesh is 2×2 shifted for structures and 3×3 shifted for energies, which are extrapolated from a Gaussian smearing of 0.2 eV. Each energy had a search for lower electronic states. rev-vdW-DF2's also tested for a magnet, and the other methods have spin only where it found one. Wavenumbers are with the slab held still, so by the reduced mass the stretch of a bond to one of its atoms is too low, by up to about half where that atom is much the lighter. Reactants and products are each at their lowest found, and apart, from runs that aren't among those timed here. Atoms count as bonded within 1.22 times the sum of their covalent radii plus 0.1 Å, and hollows of different stacking aren't told apart.", "search": "The learned potential PET-MAD began 18 scans and 40 guesses with the bonds half made, and refined the lowest, which it also tried at 24 other places. Another learned potential climbed from 32 copies of the lowest tops. DFT tried 1 of the lowest paths, and a lower one may exist. Moves between sites and conformers are taken to be faster than the step. One calculator jumped between all these structures, which is the likely cause of any warning on its trajectory's energy.", "known_errors": ["Against 15 barriers of small molecules on Ru, Rh, Ir and NiAl, derived from measurements (three are those of functionals that match molecular beams, one of them RPBE), the mean absolute error was 0.41 eV (46% of the mean size) in rev-vdW-DF2, 0.50 (55%) in r²SCAN+rVV10, 0.35 (39%) in optB88-vdW and 0.16 (18%) in RPBE. On average rev-vdW-DF2 put the 7 from the gas 0.56 eV (77%) too low, the 5 splittings on the surface 0.29 eV (31%) too low and the 3 recombinations 0.28 eV (22%) too high. In rev-vdW-DF2, 29 differences between them of over 0.2 eV (0.87 on average) were 58% off, and 86% had the right sign. So rev-vdW-DF2 missed our pass mark (0.2 eV and 25%, with differences under 50% off and 85% right in sign). RPBE met it. Trends between faces are barely tested. No measured case had a halogen, a precursor or a large ligand, or was on Mo or a silicide.", "A random 162 steps were searched again on PET-MAD alone, about three times as hard and from another seed. In rev-vdW-DF2 its top was over 0.1 eV lower (about 14% of a typical barrier) in 24, and that much higher in 11. Only 10 of the lower ones were converged saddles that lead to the products, and those were at most 0.5 eV lower.", "As a test of the program alone, VASP made r²SCAN+rVV10 single points on the same structures for 1099 steps of smaller fragments without spin. Its barriers differed from our DFT code's by a mean 0.004 eV (0.6% of their mean size), and by at most 0.03."], "outcome": "The top is a saddle that was converged on DFT's forces, with a negative curvature along its mode. DFT relaxations from its two sides gave the structures before and after it. Those could stop at 0.05 eV/Å, so either may be a shelf and no true minimum.", "top_above_the_reactants_eV": {"rev-vdW-DF2": 0.43, "r²SCAN+rVV10": 0.51, "optB88-vdW": 0.38, "RPBE": 0.45, "range": "0.13 eV, 29% of their mean size (0.13 eV without RPBE)"}, "reaction_energy_eV": {"rev-vdW-DF2": -0.4, "r²SCAN+rVV10": -0.5, "optB88-vdW": -0.39, "RPBE": -0.42, "range": "0.11 eV, 26% of their mean size (0.11 eV without RPBE)", "signs": "agree"}, "rates": {"about": "By transition-state theory, at kT/h over the highest in free energy of the top and the two sides, with no tunnelling, diffusion or count of equivalent paths. Where two fragments meet, a constant is per site, and is to be multiplied by both coverages. The adsorbate's atoms vibrate harmonically on a rigid slab, with imaginary modes and those under 50 cm⁻¹ raised to that, which understates the entropy of what is loosely bound.", "°C": [200, 300, 400], "forward": {"rev-vdW-DF2_zero_point_change_to_the_top_eV": -0.02, "rev-vdW-DF2_prefactor_over_the_top_at_300_°C_per_s": "1.8e+12", "log10_rate_constant_per_s": {"rev-vdW-DF2": [7.9, 8.6, 9.2], "r²SCAN+rVV10": [7.0, 8.0, 8.6], "optB88-vdW": [8.4, 9.1, 9.6], "RPBE": [7.6, 8.4, 9.0], "range": [1.4, 1.1, 1.0], "range_without_RPBE": [1.4, 1.1, 1.0]}}, "backward": {"rev-vdW-DF2_zero_point_change_to_the_top_eV": -0.02, "rev-vdW-DF2_prefactor_over_the_top_at_300_°C_per_s": "7.1e+12", "log10_rate_constant_per_s": {"rev-vdW-DF2": [4.1, 5.7, 6.8], "r²SCAN+rVV10": [2.3, 4.2, 5.5], "optB88-vdW": [4.9, 6.3, 7.3], "RPBE": [3.7, 5.4, 6.5], "range": [2.6, 2.1, 1.8], "range_without_RPBE": [2.6, 2.1, 1.8]}}}, "in_rev-vdW-DF2": {"apart": {"SiFI*": "Si to 1 Nb and 1 Si; I to 1 Nb", "F*": "F to 1 Nb and 1 Si", "SiI*": "Si to 2 Nb and 2 Si"}, "along_the_path": {"before": {"eV_against_the_top_on_the_structures_mesh": -0.22, "parting_F1–Si2_Å": 1.72, "bonded": "F to 1 Nb; Si to 2 Nb and 2 Si"}, "top": {"eV_against_the_top_on_the_structures_mesh": 0.0, "parting_F1–Si2_Å": 2.23, "bonded": "F to 1 Nb; Si to 2 Nb and 2 Si"}, "after": {"eV_against_the_top_on_the_structures_mesh": -0.31, "parting_F1–Si2_Å": 3.29, "bonded": "F to 2 Nb; Si to 2 Nb and 2 Si"}}, "at_the_top": {"bonds_to_the_slab_Å": {"F1–Nb(s)": [2.09], "Si2–Si(s)": [2.53, 2.55], "Si2–Nb(s)": [2.59, 2.64]}, "own_bonds_Å": {"F1–Si2": 2.23, "Si2–I3": 2.46}, "bader_charge_e": -0.73, "bader_charges_e": {"F1": -0.76, "Si2": 0.46, "I3": -0.43}, "work_function_eV": {"clean": 4.98, "with_it": 5.03}, "d_band_centre_of_the_bonded_atoms_when_clean_eV": 0.6, "largest_move_of_a_slab_atom_Å": 1.02, "wavenumbers_cm-1": "161i 28 37 102 129 175 238 392 413", "structure_Å": "F1 0.00 0.00 0.82; Si2 -0.77 2.06 0.46; I3 -1.12 2.43 2.88; Nb(s) 0.70 0.50 -1.09; Nb(s) -2.39 1.65 -1.52; Si(s) -1.46 4.22 -0.67; Si(s) 1.46 2.99 -0.37"}}, "doubts": ["Some of these results are doubtful; see the notes after them."], "notes_on_the_results": {"doubts": ["SiI* has a pose 0.26 eV lower in rev-vdW-DF2 that counts as broken, though its Si–I distance is only 3.29 Å, so its energy depends on where a bond is taken to end.", "The top moves an atom of the slab by 1.02 Å, so it doesn't simply lie on the face as that was cut."]}, "run_times": ["a search for a fragment's poses with the learned potential PET-MAD (90 atoms): 616 s on 16 vCPUs (Intel Xeon).", "a search for a step's saddles with the learned potential PET-MAD (90 atoms): 2,060 s on 16 vCPUs (Intel Xeon).", "rev-vdW-DF2 search for a saddle and its ends in our DFT code, with the learned potential PET-MAD choosing the steps (90 atoms): 469 s on 16 vCPUs (Intel Xeon).", "rev-vdW-DF2 relaxation of a slab in our DFT code (87 atoms): 33 s on 16 vCPUs (AMD EPYC).", "rev-vdW-DF2 single point on a slab in our DFT code, with a search for lower electronic states, 3 runs (87 to 90 atoms): 16 to 674 s each on 16 vCPUs (AMD EPYC, Intel Xeon).", "r²SCAN+rVV10 single point on a slab in our DFT code, with a search for lower electronic states, 2 runs (87 to 90 atoms): 89 to 106 s each on 16 vCPUs (AMD EPYC).", "optB88-vdW single point on a slab in our DFT code, with a search for lower electronic states, 2 runs (87 to 90 atoms): 48 to 80 s each on 16 vCPUs (AMD EPYC, Intel Xeon).", "RPBE single point on a slab in our DFT code, with a search for lower electronic states, 2 runs (87 to 90 atoms): 24 to 89 s each on 16 vCPUs (AMD EPYC, Intel Xeon).", "searches for saddles and their ends with a learned potential, and not DFT (90 atoms): 15 s on one shared H100.", "rev-vdW-DF2 force constants of an adsorbate by finite differences in our DFT code (90 atoms): 368 s on 16 vCPUs (Intel Xeon)."]}